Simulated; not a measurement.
{"formula": "MgCdTe2", "space_group": "I-42d", "property": "surface energy and band edges", "of": {"face": "(1 0 2)", "termination": "MgCdTe2, with MgCdTe2 at 2.29 Å beneath it as cut"}, "method": {"name": "r²SCAN+rVV10 on a slab, with HSE06 for the band edges that are marked so", "program": "dft", "known_error": "In our tests on ten faces, ionisation energies were on average 0.4 eV off in HSE06 and 0.8 in r²SCAN, and up to 1.1 and 1.7 too low (MgO), and seven faces' affinities 0.3 and 0.4 eV off on average, and up to 0.9 and 1.2; the surface energy is untested."}, "notes": ["The cut breaks 3.4 Cd–Te (2.83 Å) and 3.4 Mg–Te (2.78 Å) bonds per nm², for the two new faces together.", "The slab is bare and stoichiometric. A learned potential (PET-OMat) chose its cut and starting positions, from which r²SCAN+rVV10 relaxed it, with its middle held. A reconstruction may have been missed.", "The remaining notes are on the crystal's structure and ground state.", "The gap in r²SCAN+rVV10 is typically 20 to 30% too narrow, by our tests.", "With spin–orbit coupling a gap in r²SCAN+rVV10 is usually too narrow, so it needn't be nearer the real one than the gap without."], "structure": {"cell": {"a": 6.471, "c": 12.977}, "sites": [["Mg", "4a", 0, 0, 0], ["Cd", "4b", 0, 0, 0.5], ["Te", "8d", 0.2441, 0.25, 0.125]], "relaxed_in": "r²SCAN+rVV10", "starting_structure": "a calculated one from the Materials Project", "slab": {"atoms": 64, "thickness_A": 18.3, "surface_cell": {"a": 6.47, "b": 18.33, "gamma": 90.0}}}, "values": {"surface_energy_J_per_m2": 0.42, "ionisation_energy_eV": 5.87, "electron_affinity_eV": 3.75, "ionisation_energy_hse06_eV": 6.09, "electron_affinity_hse06_eV": 3.64, "gap_at_face_eV": 2.12, "tensile_surface_stress_averaged_over_directions_N_per_m": 0.2, "outer_atoms_move_out_from_slab_middle_A": {"Te": 0.21, "Cd": -0.59, "Mg": -0.53}}, "ground_state": {"method": "r²SCAN+rVV10", "program": "dft", "energy_above_hull_meV_per_atom": 3, "magnetic_order": "none"}, "notes_on_the_results": {"notes": ["The values leave out spin–orbit coupling, which takes the crystal's gap from 2.12 to 1.86 eV, and can move both band edges."]}, "run_times": {"this_property": ["The learned potential PET-OMat, first guess at the structure, which DFT may not use (8 atoms): 10 s on 4 vCPUs (Intel Xeon).", "The learned potential PET-OMat, screening and relaxations of candidate slabs, 3 runs (at most 128 atoms): from 31 s (1 face) to 2.9 min (13 faces) on 16 vCPUs (Intel Xeon), summing to 4.0 min.", "r²SCAN+rVV10 relaxation in a fixed cell, 6 runs (cell with vacuum): from 16 s (16 atoms, 9 k-points, 6 steps) to 68 s (64 atoms, 3 k-points, 5 steps) on 16 vCPUs (AMD EPYC), summing to 3.7 min.", "r²SCAN+rVV10 single point, 6 runs (cell with vacuum): from 14 s (24 atoms, 16 k-points) to 76 s (64 atoms, 8 k-points) on 16 vCPUs (AMD EPYC), summing to 3.4 min.", "r²SCAN+rVV10 single point, 7 runs: from 6 s (8 atoms, 4×4×4 k-mesh) to 29 s (40 atoms, 2 k-points, cell with vacuum) on 4 vCPUs (AMD EPYC), summing to 1.9 min.", "r²SCAN+rVV10 single point with band energies, 3 runs (cell with vacuum): from 29 s (24 atoms, 16 k-points, bands at 20 k-points) to 2.4 min (64 atoms, 8 k-points, bands at 10 k-points) on 16 vCPUs (AMD EPYC), summing to 4.3 min.", "r²SCAN+rVV10 single point with band energies (8 atoms, 32 k-points, bands at 1 k-point): 8 s on 4 vCPUs (AMD EPYC).", "HSE06 single point (8 atoms, 32 k-points): 13 s on 16 vCPUs (AMD EPYC).", "HSE06 single point, 2 runs (4 k-points, cell with vacuum): 2.8 min (16 atoms) and 4.7 min (24 atoms) on 16 vCPUs (AMD EPYC).", "HSE06 single point (40 atoms, 2 k-points, cell with vacuum): 10 min on 32 vCPUs (AMD EPYC).", "Together these used 12 vCPU-hours.", "These runs were for 3 cuts of its faces together."]}}